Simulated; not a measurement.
{"formula": "EuCu4Al8", "space_group": "I4/mmm", "property": "Bader charges", "method": {"name": "r²SCAN, with Bader's analysis of the density", "program": "our DFT code", "known_error": "In our tests on over 100 crystals, our DFT code's and VASP's mean charges of an element differed by 0.01 e in the median, and by about 0.3 e at most, in perchlorates, where our DFT code's match a calculation with all the electrons."}, "notes": ["Sites are numbered by element in the order of the structure's list, and are given only where an element's atoms differ by 0.05 e or more.", "A Bader charge is not an oxidation state: in a salt it's usually smaller, and in an alloy it also counts how the atoms share the space.", "Our own script averages the atoms' charges, and gives any maximum of the density on a bond between two like atoms of a non-metal or metalloid to those atoms.", "Electrons between the atoms, as in an electride, count as an atom's unless the density has a maximum there.", "The remaining notes are on the crystal's structure and ground state.", "r²SCAN puts Eu's filled 4f levels too high, which narrows the gap of a compound of divalent Eu or closes it, and its volume can be 5% too small. It also binds trivalent Eu too weakly, by about 0.6 eV for each Eu atom beyond its usual error, in our test against measurement.", "r²SCAN can choose the wrong magnetic order in a metal."], "structure": {"cell": {"a": 8.793, "c": 5.109}, "sites": [["Eu", "2a", 0, 0, 0], ["Cu", "8f", 0.25, 0.25, 0.25], ["Al", "8i", 0.3482, 0, 0], ["Al", "8j", 0.2788, 0.5, 0]], "relaxed_in": "r²SCAN", "starting_structure": "a calculated one from the Materials Project"}, "values": {"mean_charges_e": {"Eu": 1.1, "Cu": -1.38, "Al": 0.55}, "charges_of_unlike_sites_e": {"Al1": 0.47, "Al2": 0.64}, "mean_basin_volumes_Å3": {"Eu": 18.3, "Cu": 18.2, "Al": 13.3}}, "ground_state": {"method": "r²SCAN", "program": "our DFT code", "energy_above_hull_meV_per_atom": 0, "magnetic_order": "antiferromagnetic"}, "run_times": {"this_property": ["Our DFT code, r²SCAN single point with Bader charges (26 atoms, 250 k-points, spin-polarised): 44 s on 16 vCPUs (AMD EPYC)."]}}